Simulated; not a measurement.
{"material": "amorphous SiO₂/largely crystalline HfO₂ with an oxide layer of 75% Sc and 25% Gd", "family": "dipole layers between amorphous silica and largely crystalline hafnia", "design": {"dopant": "Sc", "codopant": "Gd", "share": 25}, "added_cations_1e14_per_cm2": {"Gd": 1.81, "Sc": 5.44}, "method": "Learned potentials made this structure. NEP89 quenched the two films, and PET-MAD relaxed them, and then, with every mass set to 25 u, melted the middle of the stack at 5000 K, held it at 3200 K for 4.5 ps, cooled it to 1400 K in 9 ps and then to 100 K, and relaxed it. r²SCAN in VASP at 420 eV (PAW, Γ point, dipole correction) then relaxed it for up to 12 steps, towards 0.12 eV/Å. Atoms tagged 0 stayed where the potentials put them, and those tagged 2 moved as one body. A threshold shift is the vacuum step of a blank, which is the same stack with a layer of HfO₂, less this stack's. The learned potential is poor for open 4f shells, so it melted Y in place of Gd, and only the DFT relaxation tells the two apart. There Gd is trivalent, with its 4f electrons held in the core, so their levels are left out of the gap. Our DFT code has no PAW file of Eu, Gd or Yb with 4f in the core, so VASP calculated these cells. The undoped ones are our DFT code's.", "check_against_measurements": "This method missed its check: for six elements, differences between mean shifts were 0.32 V off, where 0.25 was allowed and predicting no change gives 0.44. That supports a large change's direction, and not its size. The other quantities are unchecked. Measured with Gd alone, in other stacks: about −0.35 V from a cap of unknown dose, though +0.11 V without the gate's silicon overlayer (Caraveo-Frescas et al., Applied Physics Letters, 2012). Measured with Sc alone, in other stacks: −0.05 V for a whole film of its oxide, with fixed charge taken out (Adachi et al., ECS Transactions 11(4), 157, 2007).", "limits": "There is no silicon channel, gate metal or fixed charge, and the layer was put at the interface by hand. The potentials have no explicit long-range electrostatics. PET-MAD's energies favour large dipoles more than r²SCAN's do, so it probably exaggerates differences between layers. The slab's free faces can set its gap. The melt's height is fixed by an assumed volume for each oxide, which the added thickness mostly repeats.", "note": "This is one small glass. Its step scatters from glass to glass by 0.6 to 1.2 V, depending on the layer, so only the mean of many is a prediction. A state's shares are of its weight inside VASP's PAW spheres, and another division would give other shares.", "zero_of_the_shifts": "The blank only adds HfO₂ to HfO₂, which should shift nothing, yet its vacuum step lies 0.26 ± 0.05 V from that of the stack with no layer, for an unknown cause. So the zero of these shifts is unsure by about that much, and those from the blank were mostly more negative than the measured ones.", "threshold_shift_of_all_cells_V": {"mean": -0.302, "standard_error": 0.073, "cells": 128, "mean_from_the_stack_with_no_layer": -0.037}, "r2SCAN": {"vacuum_step_hafnia_less_silica_eV": -1.193, "slab_gap_eV": 4.475, "highest_filled_state_shares": {"O": 0.94, "Si": 0.0, "Hf": 0.03, "Sc": 0.01, "Gd": 0.01}, "lowest_empty_state_shares": {"O": 0.14, "Si": 0.0, "Hf": 0.85, "Sc": 0.01, "Gd": 0.0}, "threshold_shift_V": -0.484, "largest_force_left_eV_per_angstrom": 0.232, "dopants": {"Gd": {"effective_coordination_number": 5.75, "oxygen_bond_angstrom": 2.319, "share_of_its_oxygens_on_Si": 0.08, "share_of_its_oxygens_on_Hf": 0.83}, "Sc": {"effective_coordination_number": 4.55, "oxygen_bond_angstrom": 2.048, "share_of_its_oxygens_on_Si": 0.32, "share_of_its_oxygens_on_Hf": 0.64}}, "Si_O_Si_bridges": 43, "oxygens_on_one_Si": 10, "O_O_bonds": 0}, "structure_from_the_learned_potentials": {"cell_angstrom": [10.5, 10.5, 29.0], "elements": "O O O O Si O O Si Si Si O O Si O O O O Si Si O O O O O Si Si O Si O O O O O Si Si Si O Si Si Si Si O O O O O O Si O O O O O O O O O O Si Si Si O O Si O O Si O O O Si O O O Hf O O Hf O O O Hf O O Hf O Hf Hf O O O O Hf Hf Hf O O O Hf Hf O O O O O O O Hf Hf Hf Hf O O Hf Hf O O O O Hf O O Hf Hf O Hf O Hf O O O Hf O O O O O O Hf O O O O O O O Sc Sc O O O O O Sc O O Sc Gd O O Gd Sc Sc O", "tags": "01001011111001110110111010011010100000000111001001101010000100000110111021211212122221222112111221122222221111111222111112112112121212122222121111111111111111111111", "positions_angstrom": [[6.782, 2.084, 7.568], [9.424, 8.165, 10.78], [2.41, 1.189, 8.365], [6.141, 0.869, 5.328], [2.604, 4.966, 14.778], [6.708, 7.78, 6.596], [3.287, 9.765, 13.123], [10.344, 1.859, 11.096], [10.19, 4.889, 9.862], [5.48, 6.687, 11.082], [3.063, 3.458, 15.002], [4.824, 8.987, 5.449], [7.979, 6.825, 7.014], [5.097, 2.356, 12.106], [4.664, 6.29, 9.748], [5.534, 5.282, 11.959], [10.348, 5.186, 8.25], [2.374, 0.498, 9.839], [8.391, 7.213, 9.943], [9.706, 1.882, 7.97], [1.341, 1.367, 10.77], [8.572, 8.653, 13.27], [0.735, 5.446, 11.022], [5.014, 4.557, 7.765], [5.165, 0.947, 11.256], [10.426, 5.354, 6.634], [1.465, 5.712, 6.182], [0.387, 5.721, 12.619], [2.042, 9.443, 9.463], [2.702, 5.34, 8.46], [10.026, 3.344, 10.416], [10.083, 3.88, 6.078], [9.751, 1.974, 12.607], [9.359, 0.531, 8.804], [7.016, 2.098, 5.955], [4.957, 0.007, 6.056], [5.346, 5.989, 5.506], [6.513, 0.741, 8.425], [1.21, 9.049, 8.088], [5.143, 7.518, 6.116], [9.977, 2.309, 6.424], [6.903, 7.301, 10.571], [0.233, 9.839, 12.678], [8.805, 5.659, 10.188], [9.336, 6.486, 6.139], [7.905, 10.429, 8.443], [3.746, 0.545, 10.633], [2.366, 6.455, 7.333], [0.948, 1.643, 6.089], [5.691, 10.293, 12.275], [6.127, 1.066, 9.956], [7.331, 5.355, 7.204], [0.427, 7.324, 12.853], [8.602, 1.874, 5.615], [4.384, 3.738, 10.156], [1.222, 7.476, 7.878], [6.362, 3.542, 5.555], [3.753, 7.246, 6.979], [2.174, 0.802, 6.769], [4.74, 9.119, 12.933], [5.979, 4.816, 6.484], [10.334, 9.829, 8.363], [5.356, 10.391, 7.654], [4.13, 4.898, 9.081], [1.809, 9.721, 6.741], [9.372, 5.255, 13.038], [5.559, 3.742, 11.336], [3.577, 0.885, 5.948], [9.349, 0.818, 10.369], [4.067, 7.179, 17.792], [9.883, 8.47, 12.325], [8.545, 7.534, 8.334], [7.62, 5.587, 21.846], [2.169, 5.62, 16.259], [2.368, 6.706, 22.142], [0.864, 9.187, 17.679], [9.674, 4.01, 18.978], [9.37, 1.454, 22.143], [2.342, 9.438, 19.685], [7.618, 8.113, 21.653], [9.505, 6.558, 16.134], [4.118, 4.122, 23.242], [4.11, 2.865, 21.659], [5.868, 8.078, 23.605], [2.368, 1.457, 22.144], [7.429, 3.708, 14.169], [5.87, 6.704, 22.137], [4.117, 9.371, 23.24], [2.371, 5.272, 23.672], [0.64, 1.44, 17.969], [3.664, 1.926, 17.809], [0.615, 8.112, 21.656], [5.918, 5.991, 18.142], [2.34, 0.221, 18.03], [3.932, 2.938, 19.494], [5.871, 5.27, 23.666], [0.616, 2.863, 21.661], [5.901, 9.639, 19.829], [4.253, 7.354, 15.548], [5.869, 1.455, 22.142], [9.369, 2.827, 23.614], [2.366, 8.079, 23.612], [5.868, 0.019, 23.669], [2.369, 0.021, 23.67], [4.118, 0.34, 21.85], [7.618, 2.862, 21.658], [4.396, 4.633, 18.473], [7.482, 2.634, 15.913], [7.805, 2.958, 19.536], [0.569, 2.669, 19.528], [4.193, 8.523, 19.524], [8.731, 1.214, 15.431], [5.257, 8.593, 14.394], [0.618, 9.368, 23.241], [7.619, 9.367, 23.239], [9.369, 0.017, 23.67], [4.221, 9.854, 17.913], [2.455, 0.449, 15.889], [5.749, 7.049, 19.906], [7.649, 8.546, 19.499], [9.355, 6.891, 19.974], [7.619, 0.338, 21.852], [9.123, 5.76, 18.072], [2.548, 5.731, 18.297], [9.368, 8.076, 23.608], [0.59, 8.219, 19.537], [9.351, 1.704, 20.101], [7.62, 4.121, 23.239], [5.828, 2.041, 19.792], [9.367, 5.27, 23.668], [7.756, 1.892, 17.873], [0.619, 4.119, 23.245], [2.394, 1.599, 20.001], [5.867, 2.83, 23.61], [3.809, 5.934, 14.302], [0.619, 0.336, 21.851], [0.62, 5.585, 21.852], [2.367, 2.829, 23.615], [9.37, 6.704, 22.139], [4.11, 8.115, 21.656], [9.468, 9.435, 19.456], [4.118, 5.589, 21.851], [7.452, 9.752, 17.796], [2.469, 6.903, 19.967], [7.193, 4.767, 19.08], [5.773, 1.65, 16.095], [8.434, 3.567, 12.455], [3.816, 1.89, 15.791], [7.634, 7.139, 18.036], [4.751, 7.835, 11.928], [2.076, 4.066, 19.285], [0.623, 6.622, 18.136], [8.08, 4.475, 16.646], [9.229, 10.442, 13.939], [7.109, 3.506, 11.042], [10.33, 9.524, 15.361], [1.786, 9.787, 14.336], [7.876, 5.83, 14.925], [5.938, 6.272, 16.105], [1.415, 5.037, 13.658], [9.446, 0.09, 17.352], [5.964, 0.475, 18.134], [0.626, 7.721, 16.234], [2.365, 8.17, 15.337]]}, "structure_after_r2SCAN": {"cell_angstrom": [10.5, 10.5, 29.0], "elements": "O O O O Si O O Si Si Si O O Si O O O O Si Si O O O O O Si Si O Si O O O O O Si Si Si O Si Si Si Si O O O O O O Si O O O O O O O O O O Si Si Si O O Si O O Si O O O Si O O O Hf O O Hf O O O Hf O O Hf O Hf Hf O O O O Hf Hf Hf O O O Hf Hf O O O O O O O Hf Hf Hf Hf O O Hf Hf O O O O Hf O O Hf Hf O Hf O Hf O O O Hf O O O O O O Hf O O O O O O O Sc Sc O O O O O Sc O O Sc Gd O O Gd Sc Sc O", "tags": "01001011111001110110111010011010100000000111001001101010000100000110111021211212122221222112111221122222221111111222111112112112121212122222121111111111111111111111", "positions_angstrom": [[6.782, 2.084, 7.568], [9.482, 8.164, 10.699], [2.41, 1.189, 8.365], [6.141, 0.869, 5.328], [2.74, 5.088, 14.473], [6.708, 7.78, 6.596], [3.395, 9.927, 12.978], [10.39, 1.892, 11.068], [10.223, 4.931, 9.842], [5.489, 6.734, 11.031], [3.301, 3.606, 14.555], [4.824, 8.987, 5.449], [7.979, 6.825, 7.014], [5.136, 2.401, 12.103], [4.692, 6.305, 9.698], [5.57, 5.344, 11.925], [10.348, 5.186, 8.25], [2.407, 0.501, 9.834], [8.411, 7.212, 9.932], [9.706, 1.882, 7.97], [1.384, 1.399, 10.75], [8.611, 8.746, 13.148], [0.776, 5.568, 10.929], [5.014, 4.557, 7.765], [5.207, 1.01, 11.228], [10.426, 5.354, 6.634], [1.465, 5.712, 6.182], [0.426, 5.855, 12.521], [2.057, 9.447, 9.461], [2.702, 5.34, 8.46], [10.089, 3.392, 10.409], [10.083, 3.88, 6.078], [9.758, 2.057, 12.555], [9.359, 0.531, 8.804], [7.016, 2.098, 5.955], [4.957, 0.007, 6.056], [5.346, 5.989, 5.506], [6.513, 0.741, 8.425], [1.21, 9.049, 8.088], [5.143, 7.518, 6.116], [9.977, 2.309, 6.424], [6.938, 7.324, 10.571], [0.253, 9.964, 12.461], [8.806, 5.646, 10.18], [9.336, 6.486, 6.139], [7.905, 10.429, 8.443], [3.798, 0.592, 10.587], [2.366, 6.455, 7.333], [0.948, 1.643, 6.089], [5.807, 10.358, 12.203], [6.155, 1.14, 9.931], [7.331, 5.355, 7.204], [0.496, 7.455, 12.791], [8.602, 1.874, 5.615], [4.338, 3.77, 10.19], [1.222, 7.476, 7.878], [6.362, 3.542, 5.555], [3.753, 7.246, 6.979], [2.174, 0.802, 6.769], [4.815, 9.204, 12.822], [5.979, 4.816, 6.484], [10.334, 9.829, 8.363], [5.356, 10.391, 7.654], [4.13, 4.898, 9.081], [1.809, 9.721, 6.741], [9.399, 5.418, 12.887], [5.561, 3.795, 11.32], [3.577, 0.885, 5.948], [9.367, 0.863, 10.359], [4.086, 7.408, 17.526], [9.931, 8.564, 12.219], [8.545, 7.534, 8.334], [7.642, 5.844, 21.492], [2.465, 5.697, 16.0], [2.39, 6.963, 21.789], [0.879, 9.471, 17.408], [9.7, 4.24, 18.626], [9.392, 1.711, 21.79], [2.368, 9.676, 19.372], [7.64, 8.37, 21.3], [9.5, 6.804, 15.847], [4.14, 4.379, 22.889], [4.132, 3.122, 21.306], [5.89, 8.335, 23.252], [2.39, 1.714, 21.79], [7.39, 3.92, 13.89], [5.892, 6.961, 21.784], [4.139, 9.628, 22.887], [2.393, 5.529, 23.319], [0.712, 1.734, 17.635], [3.732, 2.162, 17.477], [0.637, 8.369, 21.303], [5.937, 6.203, 17.87], [2.368, 0.477, 17.741], [3.955, 3.16, 19.164], [5.893, 5.527, 23.313], [0.638, 3.12, 21.308], [5.918, 9.872, 19.506], [4.189, 7.445, 15.332], [5.891, 1.712, 21.789], [9.391, 3.084, 23.261], [2.388, 8.336, 23.258], [5.89, 0.276, 23.316], [2.391, 0.278, 23.317], [4.14, 0.597, 21.497], [7.64, 3.119, 21.305], [4.435, 4.884, 18.271], [7.492, 2.873, 15.621], [7.842, 3.205, 19.211], [0.596, 2.93, 19.193], [4.21, 8.775, 19.203], [8.719, 1.456, 15.14], [5.314, 8.666, 14.272], [0.64, 9.625, 22.888], [7.641, 9.624, 22.886], [9.391, 0.274, 23.317], [4.226, 10.096, 17.608], [2.468, 0.668, 15.612], [5.782, 7.299, 19.597], [7.652, 8.77, 19.154], [9.391, 7.112, 19.622], [7.641, 0.595, 21.499], [9.138, 5.992, 17.747], [2.586, 5.956, 18.024], [9.39, 8.333, 23.255], [0.617, 8.454, 19.203], [9.384, 1.946, 19.748], [7.642, 4.378, 22.886], [5.858, 2.286, 19.476], [9.389, 5.527, 23.315], [7.762, 2.142, 17.562], [0.641, 4.376, 22.892], [2.415, 1.836, 19.664], [5.889, 3.087, 23.257], [3.788, 6.178, 13.91], [0.641, 0.593, 21.498], [0.642, 5.842, 21.499], [2.389, 3.086, 23.262], [9.392, 6.961, 21.786], [4.132, 8.372, 21.303], [9.474, 9.639, 19.151], [4.139, 5.846, 21.498], [7.466, 9.975, 17.484], [2.473, 7.149, 19.659], [7.253, 5.014, 18.763], [5.838, 1.811, 15.8], [8.472, 3.722, 12.248], [3.905, 2.025, 15.445], [7.628, 7.362, 17.693], [4.769, 7.935, 11.803], [2.107, 4.292, 18.968], [0.686, 6.859, 17.783], [8.112, 4.71, 16.331], [9.208, 10.652, 13.702], [7.081, 3.56, 10.895], [10.354, 9.81, 15.113], [1.82, 10.0, 14.09], [7.821, 6.109, 14.624], [5.851, 6.345, 15.848], [1.415, 5.094, 13.527], [9.467, 0.386, 17.099], [5.984, 0.723, 17.825], [0.57, 8.033, 15.945], [2.354, 8.359, 15.12]]}, "run_times": ["melt and quench of 2 cells with the learned potential PET-MAD, 64 runs (164 atoms): 2,049 to 6,253 s each on 4 vCPUs (AMD EPYC, Intel Xeon).", "r²SCAN relaxation in VASP, 128 runs (164 atoms): 1,185 to 4,456 s each on 16 vCPUs (AMD EPYC, Intel Xeon).", "HSE06 single point in VASP, 4 runs (164 atoms): 1,251 to 1,996 s each on 16 vCPUs (AMD EPYC, Intel Xeon)."]}